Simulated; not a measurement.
{"formula": "MnFe2Br8", "space_group": "C2/m", "property": "band gap", "method": {"name": "HSE06, without phonons or spin–orbit coupling", "program": "dft", "known_error": "In our tests on 44 magnetic insulators of 3d metals, HSE06 missed the measured gap, mostly an edge of absorption, by 0.7 eV on average, and was usually too wide."}, "notes": ["Whether the gap is direct is judged in the zone of the magnetic cell, which is twice as large as the crystal's primitive cell and folds its bands.", "Excitations within a partly filled d shell can absorb light far below this gap.", "The remaining notes are on the crystal's structure and ground state.", "r²SCAN+U+rVV10 can choose the wrong magnetic order, or give one to a crystal that really has none."], "values": {"band_gap_eV": 2.57, "gap_type": "indirect, but nearly direct", "least_direct_gap_eV": 2.6, "sizes_of_the_largest_moments_within_atomic_spheres_μB": {"Mn": 4.52, "Fe": 3.88, "Br": 0.18}}, "structure": {"cell": {"a": 13.365, "b": 7.874, "c": 6.321, "beta": 92.72}, "sites": [["Mn", "2a", 0, 0, 0], ["Fe", "4i", 0.1743, 0, 0.6241], ["Br", "4i", 0.1705, 0, 0.249], ["Br", "4i", 0.3396, 0, 0.7401], ["Br", "8j", 0.0843, 0.2352, 0.7593]], "relaxed_in": "r²SCAN+U+rVV10 (U = 1.7 eV on Mn and 2.5 eV on Fe)", "starting_structure": "a calculated one, made by putting other elements into a structure from the Materials Project or the Crystallography Open Database and relaxing it with the learned potential PET-OMat"}, "ground_state": {"method": "r²SCAN+U+rVV10", "program": "dft", "energy_above_hull_meV_per_atom": 43, "band_gap_eV": 1.88, "magnetic_order": "antiferromagnetic"}, "run_times": {"this_property": ["HSE06 single point with band energies (22 atoms, 18 k-points, bands at 8 k-points, spin-polarised): 85 s on 32 vCPUs (Intel Xeon)."]}}